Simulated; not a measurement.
{"formula": "C13H12Cl2N4OS", "space_group": "P-1", "property": "relaxed structure and formation energy", "method": {"name": "r²SCAN+rVV10", "program": "dft", "known_error": "On molecular and organic crystals with hydrogen in our tests, none with a Hubbard U, it put 14 formation energies 0.1 eV per atom below their measured enthalpies, and made volumes 5% too small, on average. Its competing phases and elements may have used any of our builds. Put on one zero, their energies agreed within 0.13 meV per atom in nine of ten, but about one magnetic run in fifty ended in another state."}, "notes": ["The hull is built from a list of measured and predicted phases of these elements, in the same method. Most of those were relaxed by a learned potential and then loosely by DFT, which in a few left the potential's cell as it was.", "The formation energy leaves out zero-point energy, which matters with so much hydrogen.", "The cohesive energy is relative to free atoms, and not to free molecules.", "An organic compound can lie far above the hull and still keep, since its bonds change only over high barriers.", "The groups are judged by their atoms' distances, and leave out bonds to metals.", "A label such as C1 counts that element's sites, in the structure's order.", "The formation energy is relative to graphite, H₂ molecules, O₂ molecules, N₂ molecules, orthorhombic S₈ and Cl₂ molecules.", "Our list of phases has no other structure of this formula, so none was compared.", "In a crystal of molecules, the gap in r²SCAN+rVV10 was typically 35 to 45% narrower than by G₀W₀ in our tests."], "structure": {"cell": {"a": 8.157, "b": 8.35, "c": 10.716, "alpha": 93.06, "beta": 105.27, "gamma": 101.51}, "sites": [["C", "2i", 0.0068, 0.3289, 0.1775], ["C", "2i", 0.033, 0.8428, 0.8295], ["C", "2i", 0.0539, 0.9559, 0.342], ["C", "2i", 0.1009, 0.5876, 0.9031], ["C", "2i", 0.0964, 0.0769, 0.2506], ["C", "2i", 0.1872, 0.9292, 0.9195], ["C", "2i", 0.2494, 0.6777, 0.995], ["C", "2i", 0.2429, 0.4337, 0.6041], ["C", "2i", 0.2952, 0.8482, 1.0038], ["C", "2i", 0.3696, 0.7266, 0.7012], ["C", "2i", 0.3554, 0.8962, 0.3435], ["C", "2i", 0.3806, 0.5873, 0.6067], ["C", "2i", 0.4494, 0.8924, 0.6769], ["H", "2i", 0.0692, 0.4546, 0.8964], ["H", "2i", 0.0854, 0.0891, 0.6738], ["H", "2i", 0.1121, 0.0163, 0.4416], ["H", "2i", 0.1246, 0.3955, 0.249], ["H", "2i", 0.1144, 0.4641, 0.5798], ["H", "2i", 0.2332, 0.7268, 0.6924], ["H", "2i", 0.2651, 0.3904, 0.7014], ["H", "2i", 0.341, 0.2636, 0.5413], ["H", "2i", 0.3577, 0.6239, 0.5083], ["H", "2i", 0.4119, 0.9167, 0.0753], ["H", "2i", 0.4305, 0.7069, 0.8015], ["H", "2i", 0.511, 0.5614, 0.6334], ["O", "2i", 0.2365, 0.3074, 0.5086], ["N", "2i", 0.2515, 0.1292, 0.2411], ["N", "2i", 0.3685, 0.0076, 0.6341], ["N", "2i", 0.3757, 0.0537, 0.3089], ["N", "2i", 0.4921, 0.1421, 0.6213], ["S", "2i", 0.1494, 0.7787, 0.3261], ["Cl", "2i", 0.243, 0.1422, 0.9346], ["Cl", "2i", 0.3783, 0.5746, 0.1019]], "relaxed_in": "r²SCAN+rVV10", "before_relaxation": {"source": "a measured one from the Crystallography Open Database", "space_group": "P-1", "cell": {"a": 8.161, "b": 8.524, "c": 11.281, "alpha": 95.24, "beta": 105.34, "gamma": 101.21}, "sites": [["C", "2i", 0.0177, 0.326, 0.1788], ["C", "2i", 0.0202, 0.8426, 0.8284], ["C", "2i", 0.0601, 0.9652, 0.3348], ["C", "2i", 0.0887, 0.5964, 0.8969], ["C", "2i", 0.1076, 0.0802, 0.2496], ["C", "2i", 0.1731, 0.9292, 0.9171], ["C", "2i", 0.2368, 0.6866, 0.9854], ["C", "2i", 0.242, 0.4394, 0.604], ["C", "2i", 0.2805, 0.8524, 0.9959], ["C", "2i", 0.3517, 0.7336, 0.6885], ["C", "2i", 0.3613, 0.9006, 0.3417], ["C", "2i", 0.3641, 0.5943, 0.5997], ["C", "2i", 0.4372, 0.8962, 0.6692], ["H", "2i", 0.0621, 0.484, 0.889], ["H", "2i", 0.0658, 0.0685, 0.6853], ["H", "2i", 0.1045, 0.0195, 0.4201], ["H", "2i", 0.1186, 0.3868, 0.2371], ["H", "2i", 0.1255, 0.458, 0.5915], ["H", "2i", 0.2296, 0.7307, 0.6794], ["H", "2i", 0.2786, 0.4083, 0.6858], ["H", "2i", 0.3115, 0.2659, 0.5451], ["H", "2i", 0.3356, 0.6201, 0.5157], ["H", "2i", 0.381, 0.912, 0.0553], ["H", "2i", 0.4047, 0.7181, 0.773], ["H", "2i", 0.4829, 0.5799, 0.6215], ["O", "2i", 0.2369, 0.3151, 0.5161], ["N", "2i", 0.264, 0.1283, 0.2432], ["N", "2i", 0.3608, 0.0081, 0.6281], ["N", "2i", 0.3857, 0.0537, 0.311], ["N", "2i", 0.4903, 0.1397, 0.6211], ["S", "2i", 0.1512, 0.7887, 0.3193], ["Cl", "2i", 0.2277, 0.1387, 0.9359], ["Cl", "2i", 0.3686, 0.5884, 0.0856]]}}, "values": {"formation_energy_eV_per_atom": -0.049, "energy_above_hull_meV_per_atom": 348, "cohesive_energy_eV_per_atom": 4.78, "band_gap_eV": 2.96, "gap_is_direct": false, "least_direct_gap_eV": 2.98, "density_g_per_cm3": 1.66, "volume_Å3_per_atom": 10.39, "magnetic_order": "none", "covalent_groups_of_non_metals_per_formula_unit": {"C13H12Cl2N4OS": 1}, "dimensions_of_bonding": 0, "is_polar": false, "nearest_neighbours_Å": {"H–O": 0.98, "C–H": 1.08, "C–N": 1.29, "N–N": 1.37, "C–C": 1.38, "C–Cl": 1.73, "C–S": 1.73}, "neighbours": {"C1, C4 and C9": "1 H at 1.08 Å and 2 C at 1.38 to 1.40 Å (C–C–C 119 to 122°)", "C2": "3 C (2 at 1.40 and 1 at 1.47 Å)", "C3": "2 H at 1.09 Å (109° apart), 1 C at 1.50 Å and 1 S at 1.82 Å (C–C–S 111°)", "C5": "1 N at 1.29 Å and 2 C at 1.47 and 1.50 Å", "C6 and C7": "2 C at 1.39 to 1.40 Å (121 to 122° apart) and 1 Cl at 1.73 Å", "C8": "2 H at 1.10 Å (107° apart), 1 O at 1.41 Å and 1 C at 1.52 Å (O–C–C 112°)", "C10 and C12": "2 H at 1.09 to 1.10 Å (107 to 108° apart) and 2 C at 1.48 to 1.53 Å (C–C–C 110 to 114°)", "C11": "2 N at 1.31 and 1.37 Å (109° apart) and 1 S at 1.73 Å", "C13": "2 N at 1.31 and 1.37 Å and 1 C at 1.48 Å", "H1, H2, H3, H4, H5, H6, H7, H9, H10, H11 and H12": "1 C at 1.08 to 1.10 Å", "H8": "1 O at 0.98 Å, facing 1 N at 1.82 Å (O–H···N 163°)", "O": "1 H at 0.98 Å and 1 C at 1.41 Å", "N1, N2 and N4": "1 C at 1.29 to 1.31 Å and 1 N at 1.37 to 1.39 Å (C–N–N 107 to 116°)", "N3": "1 N at 1.37 Å and 2 C at 1.37 Å", "S": "2 C at 1.73 and 1.82 Å (94° apart)", "Cl1 and Cl2": "1 C at 1.73 Å"}, "lowest_mixture_of_other_formulas": [{"formula": "C", "share_of_atoms": 0.385}, {"formula": "NH4Cl", "space_group": "P-43m", "share_of_atoms": 0.364, "formation_energy_eV_per_atom": -0.706, "structure_is_from": "the Materials Project"}, {"formula": "NH4CH2O2N", "space_group": "Ibam", "share_of_atoms": 0.095, "formation_energy_eV_per_atom": -0.731, "structure_is_from": "the Materials Project"}, {"formula": "(NH4)2S5", "space_group": "P2_1/c", "share_of_atoms": 0.081, "formation_energy_eV_per_atom": -0.3, "structure_is_from": "the Materials Project"}, {"formula": "(NH4)2SO4", "space_group": "Pna2_1", "share_of_atoms": 0.049, "formation_energy_eV_per_atom": -0.92, "structure_is_from": "the Materials Project"}, {"formula": "N2", "space_group": "P4_2/mnm", "share_of_atoms": 0.026, "formation_energy_eV_per_atom": -0.047, "structure_is_from": "the Materials Project"}], "energy_above_that_mixture_meV_per_atom": 348}, "measured": ["Measured at 298 K: a = 8.161 Å, b = 8.524 Å, c = 11.281 Å, α = 95.24°, β = 105.34° and γ = 101.21° (Acta Crystallographica E, 2006; COD 2211322). The relaxed volume is 6.6% smaller. In the measured cell, the relaxed fractional coordinates put every atom but H within 0.24 Å of its measured place, and every H within 0.37 Å. A measured place of H is often rough, above all where it was found with X-rays, which hardly see H and put it too near the atom that it is bonded to."], "notes_on_the_results": {"notes": ["DFT reaches this structure both by itself and after a learned potential has taken the relaxation's first steps. No distortion of lower symmetry was looked for, except any that an order of spins or orbitals brings, so the crystal may be unstable against one.", "Its volume ends 7% smaller than in the measured structure from which it began. The calculation leaves out thermal and zero-point expansion.", "The strongest bonds, judged by their lengths, form separate C₁₃H₁₂ON₄SCl₂ groups, and the shortest contact between those is H–N at 1.82 Å. Between atoms other than H it is O–N at 2.78 Å.", "No moments survive from a start with parallel spins.", "The band gap is indirect, from a point near k = (0.33, 0.29, −0.25) to the zone-boundary point k = (0, 0.5, 0). At their nearest, the two edges' k-points lie 0.29 Å⁻¹ apart. The least direct gap lies at the zone-boundary point k = (0, 0.5, 0). Here k is in the reciprocal axes of the conventional cell."]}, "run_times": {"relaxation_and_ground_state": ["The learned potential PET-MAD, first guess at the structure, which DFT may not use (66 atoms): 57 s on 4 vCPUs (AMD EPYC).", "r²SCAN+rVV10 single point, 2 runs (66 atoms, 18 k-points, spin-polarised): 17 to 21 s each on 16 vCPUs.", "r²SCAN+rVV10 relaxation, 4 runs (66 atoms): from 10 s (18 k-points, 2 steps) to 2.0 min (12 k-points, 15 steps) on 16 vCPUs, summing to 3.1 min.", "r²SCAN+rVV10 single point with band energies, 2 runs (66 atoms, 18 k-points): 11 s (bands at 22 k-points) and 27 s (bands at 70 k-points) on 16 vCPUs (AMD EPYC).", "Together these used 74 vCPU-minutes."]}}